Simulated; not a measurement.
{"material": "amorphous Ta₂O₅", "defect": "Ce in place of Ta", "method": "These results are calculated by density functional theory, in the hybrid HSE06 unless a key names another functional. The film is modelled by 6 periodic cells, with no surface, which were chosen from 8 for a low energy and a wide gap. First the learned potential PET-MAD-S 1.6 quenched them from the melt at about 70 K/ps, with springs to keep hot anions from pairing. r²SCAN then aged each by keeping whichever of over 100 local disturbances lowered it, and r²SCAN+rVV10 relaxed it to zero stress. Plain r²SCAN then relaxed its atoms once more. Each site is a random Ta atom of a cell. The film only relaxes about the defect, and isn't melted or annealed with it, so an impurity that was there during growth may be bonded otherwise. Our plane-wave PAW DFT code relaxed each charge at fixed volume and spin, first in r²SCAN (500 eV) from distorted starts and from the neighbouring charges' structures, and then in HSE06 (450 eV) from the best of those, at Γ. Spin–orbit coupling and zero-point motion are left out. Charged cells have Kumagai and Oba's correction, and vertical levels that of Gake et al., both in our own code, with the film's dielectric constants from perturbation theory in r²SCAN, at Γ in one to three of its cells.", "known_error": "In our tests, mostly on vacancies, H and main-group guests in oxides and nitrides, a site's thermodynamic level in HSE06 moved by 0.05 eV in VASP at the same structures (root mean square), by 0.2 in a cell four times as large, and by 0.2 with 60% more starts, which moved a mean of six sites by 0.1. Most hardly moved, and a few by 1 eV or more. Those starts moved HSE06's vertical levels by 0.4 eV, and formation energies in both HSE06 and r²SCAN by 0.2, apart from two sites in Si₃N₄. Where we compared them, HSE06's gaps of such cells lay from about 1.5 eV under measured ones (SiO₂ and AlN) to about 1 over (Nb₂O₅), so whether a level near an edge is in a real film's gap isn't settled.", "check_against_measurements": "In HSE06, eleven vertical levels in amorphous oxides were 0.9 eV from measured absorption, photoemission and detrapping energies (root mean square), which misses our bar of 0.6, though an absorption also has the attraction that these leave out. The error in a change was 1.2 eV, against 2.1 for predicting none. HSE06's thermodynamic levels in two silicate glasses failed against redox potentials in melts: under 80% of pairs were in order, and changes were worse than predicting none. A melt compensates each charge and these cells don't, and the errors follow the defect's charge, by about 1 eV for each unit.", "definitions": "A level is the Fermi level at which two relaxed charges are equal in energy, whatever barrier lies between them. A vertical level keeps the atoms of its first charge, and has no attraction between electron and hole. Each method's edges are its own highest filled and lowest empty levels of the same cell with nothing added. They can be tail states, and they and the film's own traps can lie on the miscoordinated atoms that a fast quench leaves. U is the level at which a charge gains an electron less that at which it loses one. It is given only at sites where every carrier is on or beside the defect, and the spin on the Ce changes in both steps with no bond between anions made or broken, so its mean needn't be the difference of the mean levels. A carrier counts as spread if under about half of it lies in a sphere of 15 atoms' volume. So small a cell can't hold a shallow, hydrogen-like state. A state with no unpaired electron is spin-restricted. Each method has its own state of each charge, which is the lowest that it found, except that one with a spread carrier has to be 0.7 eV lower to count, and one with a carrier trapped elsewhere 0.5 eV. Charges that weren't tried can be lower, as the film itself can trap further carriers. A bond is any contact within 0.45 Å of the covalent radii's sum that no third atom bridges at over 80°. Formation energies have the Fermi level at the method's own valence edge, and exchange atoms with fcc Ce and bcc Ta. They leave out what the glass itself gained, where undoing the defect shows a gain. If the Ce held all the change, its formal valence would be the charge plus 5. An atom's spin or share is that in its Voronoi cell.", "charges_tried": ["0", "−1", "−2"], "site": "5 of 6", "place_angstrom": [10.18, 5.46, 3.55], "bonds_of_the_Ta_that_was_there_in_r2scan": "O at 1.92, O at 1.95, O at 1.96, O at 2.04, O at 2.05, O at 2.11, O at 2.27 Å", "the_host_cells_atoms_by_number_of_bonds_in_r2scan": {"O": {"2": 46, "3": 28, "4": 1}, "Ta": {"5": 4, "6": 22, "7": 4}}, "structure_before_relaxing_made_from_the_r2scan_host": {"lattice_angstrom": [[11.188, -0.169, 0.145], [-0.169, 11.082, -0.002], [0.145, -0.003, 11.201]], "positions_angstrom": {"O1": [6.1, 0.51, 3.44], "O2": [3.11, 2.19, 7.35], "O3": [4.38, 4.87, 0.02], "O4": [6.13, 5.09, 5.58], "O5": [0.82, 10.47, 2.0], "O6": [4.6, 9.61, 4.82], "O7": [9.09, 10.78, 1.97], "O8": [0.57, 0.98, 8.39], "O9": [0.73, 4.13, 7.54], "O10": [9.71, 7.68, 3.4], "O11": [3.5, 2.63, 1.59], "O12": [9.59, 8.35, 9.29], "O13": [4.01, 9.97, 1.25], "O14": [8.76, 10.92, 9.41], "O15": [4.6, 9.09, 10.07], "O16": [3.33, 5.51, 2.93], "O17": [3.1, 0.1, 9.02], "O18": [5.71, 1.5, 1.23], "O19": [4.59, 2.23, 10.13], "O20": [6.05, 4.83, 8.09], "O21": [6.39, 0.8, 9.21], "O22": [9.71, 0.14, 6.88], "O23": [9.81, 6.3, 5.38], "O24": [10.11, 3.0, 6.06], "O25": [3.86, 6.84, 5.2], "O26": [0.37, 4.98, 4.87], "O27": [10.15, 3.55, 3.37], "O28": [6.95, 10.17, 12.5], "O29": [2.79, 3.98, 9.33], "O30": [-0.03, 6.55, 7.56], "O31": [8.14, 2.35, 8.05], "O32": [9.14, 8.61, 0.85], "O33": [0.93, 9.66, 8.52], "O34": [7.57, 3.11, 5.21], "O35": [7.09, 9.66, 7.77], "O36": [0.01, 6.6, 10.35], "O37": [0.49, 1.55, 3.14], "O38": [0.89, 6.17, 2.88], "O39": [8.79, 1.08, 3.94], "O40": [1.52, 7.44, 5.15], "O41": [5.89, 5.18, 2.36], "O42": [2.36, 9.25, 3.44], "O43": [8.45, 7.59, 7.0], "O44": [1.82, 1.86, 10.88], "O45": [2.09, 7.64, 9.39], "O46": [1.74, 10.23, 5.74], "O47": [2.69, 7.3, 1.06], "O48": [7.92, 6.28, 9.79], "O49": [4.79, 10.83, 7.16], "O50": [7.19, 0.45, 6.14], "O51": [6.9, 3.79, 10.48], "O52": [0.43, 8.21, 1.3], "O53": [1.65, 4.66, 0.56], "O54": [2.71, 4.32, 5.5], "O55": [5.72, 6.98, 11.16], "O56": [10.16, 5.57, 1.59], "O57": [7.99, 1.14, 0.3], "O58": [3.09, 0.8, 3.71], "O59": [7.5, 2.82, 2.52], "O60": [0.53, 1.07, 5.44], "O61": [8.24, 5.35, 3.58], "O62": [7.25, 9.03, 10.39], "O63": [5.06, 3.07, 3.88], "O64": [3.33, 8.65, 7.23], "O65": [7.87, 9.23, 5.02], "O66": [10.68, -0.37, -0.19], "O67": [5.18, 7.85, 2.11], "O68": [5.91, 7.12, 8.54], "O69": [3.61, 5.64, 7.52], "O70": [5.64, 2.48, 7.24], "O71": [10.62, 9.77, 4.23], "O72": [2.04, 9.85, 10.88], "O73": [10.64, 8.9, 6.71], "O74": [8.71, 4.79, 7.34], "O75": [5.92, 7.94, 6.22], "Ta76": [8.67, 10.23, 11.2], "Ta77": [4.54, 1.67, 2.87], "Ta78": [6.48, 2.0, 10.72], "Ta79": [6.83, 4.14, 3.71], "Ta80": [2.9, 3.38, -0.1], "Ta81": [3.0, 8.69, 5.35], "Ta82": [2.57, 3.99, 7.44], "Ta83": [1.21, 0.3, 10.06], "Ta84": [7.77, 7.99, 8.67], "Ta85": [0.65, 6.26, 0.85], "Ta86": [8.11, 0.46, 7.83], "Ta87": [3.06, 9.19, 9.05], "Ta88": [5.53, 8.94, 0.55], "Ta89": [11.35, 10.69, 7.07], "Ta90": [5.21, 6.3, 6.72], "Ta91": [6.24, 5.57, 9.9], "Ta92": [4.51, 6.12, 1.58], "Ta93": [7.18, 3.6, 6.96], "Ta94": [10.26, 9.18, 2.29], "Ta95": [4.57, 1.22, 8.19], "Ta96": [10.3, 2.02, 4.45], "Ta97": [7.61, 0.88, 2.38], "Ta98": [10.47, 4.8, 6.7], "Ta99": [0.14, 7.77, 8.89], "Ta100": [9.44, 8.26, 5.37], "Ta101": [1.36, 0.01, 3.9], "Ta102": [2.2, 5.79, 4.43], "Ta103": [6.16, 9.85, 5.91], "Ta104": [2.3, 9.15, 1.49], "Ce105": [10.18, 5.46, 3.55]}}, "gap_in_hse06_ev": 4.89, "gap_in_r2scan_ev": 3.77, "levels": [{"charges": "0/−1", "above_valence_edge_in_hse06_ev": 1.02, "below_conduction_edge_in_hse06_ev": 3.87, "above_valence_edge_in_r2scan_ev": 0.38, "notes_on_hse06": ["Here the spin changes on the atoms beside the Ce, and hardly on the Ce itself."]}, {"charges": "−1/−2", "above_valence_edge_in_hse06_ev": 3.6, "below_conduction_edge_in_hse06_ev": 1.29, "above_valence_edge_in_r2scan_ev": 3.12}], "vertical_levels": [{"from_charge": "0", "to_charge": "−1", "above_valence_edge_in_hse06_ev": 2.57, "below_conduction_edge_in_hse06_ev": 2.32}, {"from_charge": "−1", "to_charge": "−2", "above_valence_edge_in_hse06_ev": 4.78, "below_conduction_edge_in_hse06_ev": 0.1}, {"from_charge": "−2", "to_charge": "−1", "above_valence_edge_in_hse06_ev": 2.4, "below_conduction_edge_in_hse06_ev": 2.48}], "states_in_hse06": [{"charge": "0", "unpaired_electrons": 1, "carriers": "on or beside the defect", "lowest_of_the_charges_tried_at_fermi_levels": "below 1.02 eV", "formation_energy_in_r2scan_ev": 1.78, "bonds_of_the_added_Ce": "O at 2.09, O at 2.11, O at 2.11, O at 2.30, O at 2.34, O at 2.40, O at 2.48 Å", "atoms_with_most_spin": [{"atom": "O26", "spin": 0.64, "from_the_added_atom_angstrom": 2.5, "bonds": "Ta at 2.02, Ta at 2.08, Ce at 2.48 Å"}, {"atom": "O23", "spin": 0.24, "from_the_added_atom_angstrom": 2.3, "bonds": "Ta at 2.00, Ta at 2.05, Ce at 2.34 Å"}, {"atom": "O54", "spin": 0.11, "from_the_added_atom_angstrom": 4.5, "bonds": "Ta at 1.89, Ta at 2.00 Å"}], "other_minima": [{"uncorrected_energy_over_this_in_hse06_ev": -0.47, "unpaired_electrons": 1, "carriers": "some trapped elsewhere in the film"}, {"uncorrected_energy_over_this_in_hse06_ev": 0.2, "unpaired_electrons": 1}, {"uncorrected_energy_over_this_in_hse06_ev": 0.26, "unpaired_electrons": 1}], "unpaired_electrons_tried_in_either_method": [1], "starts": {"HSE06": 4, "r²SCAN": 9}, "largest_force_ev_per_angstrom": 0.036, "relaxed_positions_of_atoms_that_moved_over_0.15_angstrom": {"O4": [5.99, 4.97, 5.65], "O10": [9.53, 7.79, 3.49], "O17": [3.07, 0.25, 9.18], "O23": [9.92, 6.32, 5.54], "O26": [0.39, 5.18, 5.06], "O27": [10.06, 3.32, 3.28], "O29": [2.84, 3.86, 9.21], "O30": [0.02, 6.47, 7.7], "O33": [1.03, 9.79, 8.49], "O36": [0.23, 6.95, 10.41], "O38": [0.99, 5.9, 2.79], "O40": [1.52, 7.49, 4.93], "O41": [5.9, 5.08, 2.22], "O45": [2.24, 7.79, 9.19], "O49": [4.62, 10.6, 7.58], "O50": [6.99, 0.39, 6.29], "O52": [0.46, 8.14, 1.59], "O53": [1.76, 4.71, 0.39], "O54": [2.52, 4.26, 5.38], "O56": [10.26, 5.46, 1.28], "O61": [7.9, 5.47, 3.8], "O69": [3.5, 5.53, 7.4], "Ta79": [6.68, 4.1, 3.76], "Ta82": [2.5, 3.87, 7.34], "Ta84": [7.88, 7.94, 8.76], "Ta87": [3.21, 9.39, 8.88], "Ta98": [10.4, 4.81, 6.84], "Ta99": [0.31, 7.87, 8.82], "Ta103": [6.21, 9.7, 6.0], "Ce105": [9.94, 5.43, 3.37]}}, {"charge": "−1", "unpaired_electrons": 0, "lowest_of_the_charges_tried_at_fermi_levels": "above 1.02 eV and below 3.60 eV", "formation_energy_in_r2scan_ev": 2.16, "correction_included_in_hse06_ev": -0.01, "bonds_of_the_added_Ce": "O at 2.10, O at 2.14, O at 2.14, O at 2.26, O at 2.31, O at 2.39, O at 2.42 Å", "unpaired_electrons_tried_in_either_method": [0], "starts": {"HSE06": 1, "r²SCAN": 8}, "largest_force_ev_per_angstrom": 0.034, "relaxed_positions_of_atoms_that_moved_over_0.15_angstrom": {"O2": [3.14, 2.06, 7.23], "O4": [6.01, 4.98, 5.64], "O10": [9.48, 7.83, 3.46], "O17": [3.07, 0.26, 9.19], "O23": [9.88, 6.42, 5.5], "O27": [10.0, 3.33, 3.27], "O29": [2.88, 3.81, 9.21], "O33": [1.02, 9.8, 8.49], "O36": [0.21, 6.9, 10.33], "O38": [1.0, 5.95, 2.74], "O40": [1.51, 7.44, 4.97], "O45": [2.21, 7.81, 9.2], "O49": [4.62, 10.61, 7.59], "O50": [6.98, 0.42, 6.3], "O52": [0.44, 8.15, 1.52], "O53": [1.74, 4.71, 0.37], "O56": [10.25, 5.46, 1.27], "O61": [7.94, 5.44, 3.78], "Ta79": [6.69, 4.1, 3.77], "Ta82": [2.58, 3.87, 7.31], "Ta87": [3.19, 9.4, 8.9], "Ta99": [0.29, 7.87, 8.76], "Ta103": [6.2, 9.73, 6.0], "Ce105": [10.01, 5.47, 3.4]}}, {"charge": "−2", "unpaired_electrons": 1, "carriers": "on or beside the defect", "lowest_of_the_charges_tried_at_fermi_levels": "above 3.60 eV", "formation_energy_in_r2scan_ev": 5.28, "correction_included_in_hse06_ev": 0.09, "bonds_of_the_added_Ce": "O at 2.23, O at 2.24, O at 2.27, O at 2.41, O at 2.42, O at 2.46, O at 2.50 Å", "atoms_with_most_spin": [{"atom": "Ce105", "spin": 0.98}], "unpaired_electrons_tried_in_either_method": [1], "starts": {"HSE06": 1, "r²SCAN": 9}, "largest_force_ev_per_angstrom": 0.021, "relaxed_positions_of_atoms_that_moved_over_0.15_angstrom": {"O2": [3.13, 1.94, 6.94], "O3": [4.42, 4.89, -0.17], "O4": [5.94, 4.94, 5.64], "O8": [0.43, 1.05, 8.4], "O9": [0.82, 4.04, 7.43], "O10": [9.39, 7.89, 3.48], "O16": [3.53, 5.62, 2.93], "O17": [3.0, 0.35, 9.29], "O19": [4.71, 2.14, 10.28], "O22": [9.61, -0.06, 6.92], "O23": [9.93, 6.46, 5.52], "O27": [10.0, 3.27, 3.25], "O29": [3.14, 3.28, 9.01], "O30": [0.03, 6.43, 7.69], "O33": [1.04, 9.87, 8.5], "O36": [0.26, 7.13, 10.38], "O38": [1.13, 5.76, 2.62], "O39": [8.67, 0.98, 4.04], "O40": [1.52, 7.45, 4.86], "O41": [5.93, 5.02, 2.11], "O44": [1.68, 1.97, 10.92], "O45": [2.24, 7.86, 9.05], "O49": [4.47, 10.74, 7.71], "O50": [6.9, 0.38, 6.32], "O52": [0.43, 8.06, 1.64], "O53": [1.8, 4.76, 0.02], "O54": [2.76, 4.23, 5.32], "O56": [10.35, 5.31, 1.06], "O61": [7.79, 5.52, 3.83], "O63": [4.89, 3.12, 3.82], "O66": [10.6, -0.25, -0.14], "O69": [3.55, 5.43, 7.53], "O70": [5.62, 2.54, 7.39], "O73": [10.8, 8.8, 6.84], "O75": [5.96, 7.77, 6.17], "Ta79": [6.67, 4.14, 3.77], "Ta80": [2.96, 3.3, -0.26], "Ta82": [2.62, 3.79, 7.15], "Ta84": [7.88, 7.98, 8.78], "Ta85": [0.77, 6.21, 0.73], "Ta87": [3.21, 9.52, 8.87], "Ta95": [4.41, 1.44, 8.31], "Ta99": [0.34, 7.91, 8.73], "Ta102": [2.16, 5.76, 4.29], "Ta103": [6.25, 9.66, 5.95], "Ce105": [9.97, 5.5, 3.29]}}]}